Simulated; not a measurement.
{"formula": "La6Co2Zn", "space_group": "Immm", "property": "plasma frequency and Fermi velocity", "method": {"name": "r²SCAN", "program": "The DFT code and BoltzTraP2 26.3.1", "known_error": "In our tests on 28 metals, its plasma frequencies missed the measured ones by 13% in the median and were mostly too high, most of all in the magnets Fe and FeSn, at 1.7 and 2.6 times the measured."}, "notes": ["BoltzTraP2 interpolated the bands from 3736 irreducible k-points. The sums over the Fermi surface are at 300 K, without spin–orbit coupling. The plasma frequency is Drude's, unscreened. All electrons are taken to have one mean free path λ, which isn't calculated. Correlations that make electrons heavier are left out.", "These are the figures of the magnetic order that is given, and can change much with that order.", "The remaining notes are on the crystal's structure and ground state.", "r²SCAN puts the magnetic metals Cr, Fe and Co too low in energy beside many of their compounds, so one that has been made can seem unstable, most of all where that element is among its competing phases.", "r²SCAN can give a metal moments that are too large, or that the real one lacks, and can choose the wrong order."], "caution": "The crystal's structure or ground state is in some doubt; see the notes after the results.", "values": {"plasma_frequency_eV": 1.95, "rms_fermi_velocity_1e5_m_per_s": 2.15, "resistivity_times_mean_free_path_1e-16_ohm_m2": 30.8, "lowest_plasma_frequency_eV": 1.79, "highest_plasma_frequency_eV": 2.1, "resistivity_times_mean_free_path_along_best_axis_1e-16_ohm_m2": 26.9, "resistivity_times_mean_free_path_along_worst_axis_1e-16_ohm_m2": 36.6, "spin_polarisation_of_current_percent": 2}, "structure": {"cell": {"a": 9.633, "b": 10.308, "c": 10.22}, "sites": [["La", "8l", 0, 0.3049, 0.2334], ["La", "8m", 0.1803, 0, 0.1696], ["La", "8n", 0.2835, 0.3268, 0], ["Co", "4g", 0, 0.2316, 0], ["Co", "4i", 0, 0, 0.3815], ["Zn", "2b", 0, 0.5, 0.5], ["Zn", "2d", 0.5, 0, 0.5]], "relaxed_in": "r²SCAN", "starting_structure": "a guess, made by putting other elements into a known structure and scaling its cell"}, "ground_state": {"method": "r²SCAN", "program": "dft", "energy_above_hull_meV_per_atom": 38, "magnetic_order": "ferromagnetic", "kind_of_order_is_decided_in_this_method": false}, "notes_on_the_results": {"notes": ["The plasma frequency is 2.10 eV along c, 1.94 along a and 1.79 along b, with a root mean square of 1.95.", "The resistivity times λ is 26.9 × 10⁻¹⁶ Ω m² along c, 30.5 along a and 36.6 along b, with a harmonic mean of 30.8.", "The mean plasma frequency is 1.39 eV for the majority spin and 1.36 eV for the minority spin, which add in squares. In these sums the two spins have 0.37 and 0.52 states per eV and atom, with root-mean-square velocities of 2.37 and 1.97 × 10⁵ m/s. With one relaxation time, the current's spin polarisation is 2%, in favour of the majority spin.", "The remaining notes are on the crystal's structure and ground state.", "The crystal's relaxation moved far from the starting structure.", "The magnetic order is undecided, since the lowest states are too close to rank with confidence."]}, "run_times": {"this_property": ["r²SCAN single point with band energies, 21 runs (18 atoms, 192 k-points, spin-polarised): from 94 s (bands at 256 k-points) to 9.0 min (bands at 467 k-points) on 16 vCPUs, summing to 1.7 h.", "BoltzTraP2, band interpolation and Boltzmann transport, 5 runs (18 atoms): from 5 s (24 bands, 38 irreducible k-points) to 14 s (25 bands, 1,245 irreducible k-points) on 4 vCPUs (AMD EPYC), summing to 38 s.", "BoltzTraP2, band interpolation and Boltzmann transport (18 atoms, 25 bands, 3,736 irreducible k-points): 60 s on 32 vCPUs (AMD EPYC).", "Together these used 28 vCPU-hours."]}}